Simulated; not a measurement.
{"formula": "MnFe2Ge2", "space_group": "Pmma", "property": "a calculation that gave no result", "of": {"calculation": "magnetocrystalline anisotropy", "settings": {"functional": "r2SCAN", "self-consistent": false}}, "method": {"name": "magnetocrystalline anisotropy, for the crystal as relaxed in r²SCAN", "program": "dft"}, "notes": ["The remaining notes are on the crystal's structure and ground state.", "r²SCAN puts the magnetic metals Cr, Fe and Co too low in energy beside many of their compounds, so one that has been made can seem unstable, most of all where that element is among its competing phases.", "r²SCAN can give a metal moments that are too large, or that the real one lacks, and can choose the wrong order."], "caution": "The crystal's structure or ground state is in some doubt; see the notes after the results.", "structure": {"cell": {"a": 5.166, "b": 4.023, "c": 6.776}, "sites": [["Mn", "2a", 0, 0, 0], ["Fe", "2d", 0, 0.5, 0.5], ["Fe", "2f", 0.25, 0.5, 0.1817], ["Ge", "2e", 0.25, 0, 0.3779], ["Ge", "2f", 0.25, 0.5, 0.8206]], "relaxed_in": "r²SCAN", "starting_structure": "a calculated one from the Alexandria database"}, "ground_state": {"method": "r²SCAN", "program": "dft", "energy_above_hull_meV_per_atom": 65, "magnetic_order": "antiferromagnetic"}, "notes_on_the_results": {"notes": ["The anisotropy is not settled, since the spins' response to spin–orbit coupling comes out unstable. An unstable response may be the method's fault, or the calculated collinear order may be no minimum.", "The remaining notes are on the crystal's structure and ground state.", "In its magnetic order, a distortion shifts atoms by up to 0.08 Å, which is averaged out in the structure that is given."]}, "run_times": {"this_calculation": ["r²SCAN single point with force-theorem magnetic anisotropy, stopped by an error, 3 runs (20 atoms, 180 k-points, spin-polarised): 2.3 to 4.9 min each on 16 vCPUs (AMD EPYC), summing to 12 min."]}}